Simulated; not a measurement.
{"formula": "SrNiGe", "space_group": "Pnma", "property": "vacancy", "of": {"defect": "Sr vacancy", "charge": 0}, "method": {"name": "r²SCAN supercell, relaxed in a fixed cell", "program": "dft", "known_error": "In 25 pure metals the vacancy's energy was 0.3 eV from the measured one on average and up to 1.1 eV off; no alloy or metallic compound was checked, and of magnetic compounds only two oxides, whose O vacancies were 0.3 and 0.9 eV too high."}, "notes": ["It is in a supercell of 48 atoms that repeats every 10.1 Å.", "In the compound the chemical potential of Sr is at most its element's, and wherever it is lower, the vacancy costs less by as much."], "values": {"formation_energy_with_its_atom_put_in_its_element_eV": 2.73, "the_same_with_no_atom_moved_eV": 3.03, "element_as": "fcc Sr (space group Fm-3m, ferromagnetic in r²SCAN, unlike the real metal; the moments lower that metal by about 8 meV per Sr atom)", "change_of_net_moment_muB": 0.0}, "structure": {"cell": {"a": 5.72, "b": 4.142, "c": 11.416}, "sites": [["Sr", "4c", 0.1199, 0.25, 0.1443], ["Ni", "4c", 0.0992, 0.25, 0.4563], ["Ge", "4c", 0.3656, 0.25, 0.8733]], "relaxed_in": "r²SCAN", "starting_structure": "a measured one from the Crystallography Open Database"}, "ground_state": {"method": "r²SCAN", "program": "dft", "energy_above_hull_meV_per_atom": 0, "magnetic_order": "none"}, "notes_on_the_results": {"notes": ["Relaxing moves the nearest atoms: 5 Ni by between 0.04 Å inwards and 0.12 Å outwards; 5 Ge by between 0.03 Å inwards and 0.10 Å outwards.", "A learned potential (PET-OMat) gave DFT its first guess, and found no other low minimum by pushing the atoms around this vacancy."]}, "run_times": {"this_property": ["The learned potential PET-OMat, relaxations of a supercell with a vacancy (47 atoms, 1 defect position): 22 s on 16 vCPUs (Intel Xeon).", "r²SCAN relaxation in a fixed cell, 2 runs (16 k-points): 35 s (47 atoms, 4 steps) and 45 s (48 atoms, 5 steps) on 16 vCPUs (AMD EPYC).", "r²SCAN single point, 5 runs: from 15 s (12 atoms, 512 k-points) to 2.8 min (47 atoms, 128 k-points) on 16 vCPUs (AMD EPYC), summing to 5.5 min.", "r²SCAN single point (12 atoms, 64 k-points): 13 s on 4 vCPUs (AMD EPYC).", "Together these used 1.9 vCPU-hours.", "Its runs, timed or not, include those on the perfect crystal, but not any shared ones behind its element's energy."]}}